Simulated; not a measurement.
{"formula": "Nb3W2Mo2", "space_group": "P-1", "property": "relaxed structure and formation energy", "method": {"name": "r²SCAN", "program": "dft", "known_error": "On alloys and other crystals with few anions or none in our tests, it missed measured formation enthalpies by 0.05 eV per atom and volumes by 1.5% on average. Its competing phases and elements may have used any of our builds. Put on one zero, their energies agreed within 0.13 meV per atom in nine of ten, but about one magnetic run in fifty ended in another state."}, "notes": ["A learned potential took the relaxation's first steps, and DFT finished it. No distortion of lower symmetry was looked for, except any that an order of spins or orbitals brings, so the crystal may be unstable against one.", "The values with spin–orbit coupling rest on a further run, with no atom moved. All the others leave it out.", "The hull is built from a list of measured and predicted phases of these elements, in the same method. Most of those were relaxed by a learned potential and then loosely by DFT, which in a few left the potential's cell as it was.", "In our tests the cohesive energies of 22 transition metals missed by 0.4 eV per atom on average, and a compound carries its elements' errors in proportion.", "The states at the Fermi level are averaged over about 0.1 eV.", "A label such as Nb1 counts that element's sites, in the structure's order.", "The formation energy is relative to bcc Nb, bcc W and bcc Mo."], "caution": "Some of these results are doubtful; see the notes after them.", "structure": {"cell": {"a": 2.79, "b": 6.985, "c": 6.985, "alpha": 118.09, "beta": 97.78, "gamma": 97.35}, "sites": [["Nb", "1a", 0, 0, 0], ["Nb", "2i", 0.4292, 0.5693, 0.7163], ["W", "2i", 0.1465, 0.8607, 0.5682], ["Mo", "2i", 0.2876, 0.7167, 0.1467]], "relaxed_in": "r²SCAN", "before_relaxation": {"source": "a calculated one from the Alexandria database", "space_group": "P-1", "cell": {"a": 2.811, "b": 7.008, "c": 7.012, "alpha": 118.05, "beta": 97.75, "gamma": 97.43}, "sites": [["Nb", "1a", 0, 0, 0], ["Nb", "2i", 0.4284, 0.5694, 0.7163], ["W", "2i", 0.1467, 0.8607, 0.5683], ["Mo", "2i", 0.2872, 0.7165, 0.1467]]}}, "values": {"formation_energy_eV_per_atom": -0.062, "energy_above_hull_meV_per_atom": 40, "cohesive_energy_eV_per_atom": 6.7, "band_gap_eV": 0.0, "states_at_fermi_level_per_eV_per_atom": 0.51, "unenhanced_sommerfeld_coefficient_mJ_per_K2_per_mol_of_atoms": 1.2, "density_g_per_cm3": 11.99, "volume_Å3_per_atom": 16.58, "magnetic_order": "none", "formation_energy_with_spin_orbit_eV_per_atom": -0.056, "band_gap_with_spin_orbit_eV": 0.0, "states_at_fermi_level_with_spin_orbit_per_eV_per_atom": 0.51, "dimensions_of_bonding": 3, "is_polar": false, "nearest_neighbours_Å": {"W–W": 2.7, "W–Mo": 2.73, "Nb–Mo": 2.74}, "neighbours": {"Nb1": "4 Mo (2 at 2.78 and 2 at 3.22 Å), 6 Nb (2 at 2.79, 2 at 2.80 and 2 at 3.22 Å) and 4 W (2 at 2.81 and 2 at 3.23 Å)", "Nb2": "4 Mo (2 at 2.74 to 2.79 and 2 at 3.19 to 3.22 Å), 6 Nb (4 at 2.79 to 2.81 and 2 at 3.22 to 3.24 Å) and 4 W (2 at 2.80 to 2.83 and 2 at 3.21 to 3.27 Å)", "W": "4 W (1 at 2.70, 2 at 2.79 and 1 at 3.14 Å), 4 Mo (2 at 2.73 to 2.76 and 2 at 3.18 to 3.19 Å) and 6 Nb (3 at 2.80 to 2.83 and 3 at 3.21 to 3.27 Å)", "Mo": "4 W (2 at 2.73 to 2.76 and 2 at 3.18 to 3.19 Å), 6 Nb (3 at 2.74 to 2.79 and 3 at 3.19 to 3.22 Å) and 4 Mo (2 at 2.79, 1 at 2.82 and 1 at 3.24 Å)"}, "lowest_mixture_of_other_formulas": [{"formula": "Nb3W2Mo3", "space_group": "Immm", "share_of_atoms": 0.623, "formation_energy_eV_per_atom": -0.117, "structure_is_by_analogy": true}, {"formula": "NbW", "space_group": "Fd-3m", "share_of_atoms": 0.26, "formation_energy_eV_per_atom": -0.058, "structure_is_from": "OQMD"}, {"formula": "Nb5Mo4", "space_group": "P-3m1", "share_of_atoms": 0.117, "formation_energy_eV_per_atom": -0.125, "structure_is_by_analogy": true}], "energy_above_that_mixture_meV_per_atom": 40}, "notes_on_the_results": {"notes": ["Another structure of this formula, one from Alexandria in space group R-3m, lies 25 meV per atom below the crystal. That structure has a formation energy of −0.087 eV per atom and 16.5 Å³ per atom, and is listed with 7 atoms in its primitive cell. On its own mesh of k-points, that structure's gap is zero in r²SCAN.", "No lower state came from starting with parallel spins."]}, "run_times": {"relaxation_and_ground_state": ["The learned potential PET-MAD, first guess at the structure, which DFT may not use (7 atoms): 14 s on 4 vCPUs (AMD EPYC).", "r²SCAN single point, 2 runs (7 atoms): 18 s (325 k-points, light settings) and 22 s (96 k-points, spin-polarised) on 4 vCPUs (Intel Xeon).", "r²SCAN single point, 3 runs (7 atoms): from 6 s (325 k-points, spin-polarised, light settings) to 10 s (882 k-points) on 16 vCPUs (AMD EPYC), summing to 24 s.", "r²SCAN relaxation, 2 runs (7 atoms): 10 s (350 k-points, 6 steps) and 49 s (882 k-points, 5 steps) on 16 vCPUs.", "r²SCAN single point with band energies (7 atoms, 480 k-points, bands at 1,090 k-points): 12 s on 16 vCPUs (AMD EPYC).", "r²SCAN single point with density of states (7 atoms, 192 k-points, 1,536-point k-mesh for the density of states): 9 s on 16 vCPUs (AMD EPYC).", "r²SCAN+SOC single point with density of states (7 atoms, 192 k-points, 1,536-point k-mesh for the density of states): 35 s on 16 vCPUs (AMD EPYC).", "Together these used 41 vCPU-minutes."]}}